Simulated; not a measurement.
{"formula": "Sc2PdS", "space_group": "Cmcm", "property": "relaxed structure and formation energy", "method": {"name": "r²SCAN", "program": "dft", "known_error": "On compounds other than oxides and halides in our tests, it missed measured formation enthalpies by 0.06 eV per atom and volumes by 1.6% on average. Its competing phases and elements may have used any of our builds. Put on one zero, their energies agreed within 0.13 meV per atom in nine of ten, but about one magnetic run in fifty ended in another state."}, "notes": ["The hull is built from a list of measured and predicted phases of these elements, in the same method. Most of those were relaxed by a learned potential and then loosely by DFT, which in a few left the potential's cell as it was.", "In our tests the cohesive energies of 22 transition metals missed by 0.4 eV per atom on average, and a compound carries its elements' errors in proportion.", "The states at the Fermi level are averaged over about 0.1 eV.", "A label such as Sc1 counts that element's sites, in the structure's order.", "Our list of phases has no other structure of this formula, so none was compared."], "structure": {"cell": {"a": 3.601, "b": 21.443, "c": 3.807}, "sites": [["Sc", "4c", 0, 0.0713, 0.25], ["Sc", "4c", 0, 0.3131, 0.25], ["Pd", "4c", 0, 0.4524, 0.25], ["S", "4c", 0, 0.1925, 0.25]], "relaxed_in": "r²SCAN", "before_relaxation": {"source": "a guess, made by putting other elements into a known structure and scaling its cell", "space_group": "Cmcm", "cell": {"a": 3.661, "b": 21.275, "c": 3.798}, "sites": [["Sc", "4c", 0, 0.0679, 0.25], ["Sc", "4c", 0, 0.3166, 0.25], ["Pd", "4c", 0, 0.461, 0.25], ["S", "4c", 0, 0.1918, 0.25]]}}, "values": {"formation_energy_eV_per_atom": -1.479, "energy_above_hull_meV_per_atom": 36, "cohesive_energy_eV_per_atom": 5.26, "band_gap_eV": 0.0, "states_at_fermi_level_per_eV_per_atom": 0.49, "unenhanced_sommerfeld_coefficient_mJ_per_K2_per_mol_of_atoms": 1.16, "density_g_per_cm3": 5.16, "volume_Å3_per_atom": 18.37, "magnetic_order": "none", "dimensions_of_bonding": 3, "is_polar": false, "nearest_neighbours_Å": {"Sc–S": 2.59, "Sc–Pd": 2.67}, "neighbours": {"Sc1": "1 S at 2.60 Å, 6 Pd (4 at 2.67 and 2 at 3.12 Å) and 8 Sc (4 at 3.60 and 4 at 3.61 Å)", "Sc2": "5 S (1 at 2.59 and 4 at 2.62 Å), 1 Pd at 2.99 Å and 6 Sc (2 at 3.60 and 4 at 3.61 Å)", "Pd": "7 Sc (4 at 2.67, 1 at 2.99 and 2 at 3.12 Å) and 2 Pd at 2.79 Å", "S": "6 Sc (1 at 2.59, 1 at 2.60 and 4 at 2.62 Å) [SSc₆ octahedron, angles 87 to 93°]"}, "lowest_mixture_of_other_formulas": [{"formula": "ScPd", "space_group": "Pm-3m", "share_of_atoms": 0.5, "formation_energy_eV_per_atom": -0.908, "structure_is_from": "the Materials Project"}, {"formula": "ScS", "space_group": "P6_3/mmc", "share_of_atoms": 0.5, "formation_energy_eV_per_atom": -2.123, "structure_is_by_analogy": true}], "energy_above_that_mixture_meV_per_atom": 36}, "notes_on_the_results": {"notes": ["DFT reaches this structure both by itself and after a learned potential has taken the relaxation's first steps. No distortion of lower symmetry was looked for, except any that an order of spins or orbitals brings, so the crystal may be unstable against one.", "Through its 1 S, Sc1 shares corners with 5 Sc (Sc–S–Sc 87 to 180°). Through its 5 S, Sc2 shares edges with 8 Sc, and corners with 9 Sc (Sc–S–Sc 87 to 180°). That count leaves out Pd.", "The formation energy is relative to hcp Sc (ferromagnetic in r²SCAN, unlike the real metal; the moments lower that metal by about 40 meV per Sc atom), fcc Pd (ferromagnetic in r²SCAN, unlike the real metal; the moments lower that metal by about 10 meV per Pd atom) and orthorhombic S₈.", "No lower state came from starting with parallel spins."]}, "run_times": {"relaxation_and_ground_state": ["The learned potential PET-MAD, first guess at the structure, which DFT may not use (8 atoms): 13 s on 4 vCPUs (AMD EPYC).", "r²SCAN single point, 6 runs (8 atoms): from 11 s (240 k-points, light settings) to 23 s (630 k-points) on 4 vCPUs (AMD EPYC), summing to 1.7 min.", "r²SCAN relaxation, 2 runs (8 atoms): 10 s (240 k-points, 6 steps) and 12 s (630 k-points, 4 steps) on 16 vCPUs (AMD EPYC).", "r²SCAN relaxation (8 atoms, 100 k-points, 5 steps): 14 s on 4 vCPUs (AMD EPYC).", "r²SCAN single point with band energies (8 atoms, 432 k-points, bands at 280 k-points): 10 s on 16 vCPUs (AMD EPYC).", "Together these used 17 vCPU-minutes."]}}